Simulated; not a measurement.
{"formula": "Li3Cu2FeO6", "space_group": "C2/m", "property": "band gap", "method": {"name": "HSE06, without phonons or spin–orbit coupling", "program": "dft", "known_error": "In our tests on 44 magnetic insulators of 3d metals, HSE06 missed the measured gap, mostly an edge of absorption, by 0.7 eV on average, and was usually too wide."}, "notes": ["Whether the gap is direct is judged in the zone of the magnetic cell, which is twice as large as the crystal's primitive cell and folds its bands.", "The remaining notes are on the crystal's structure and ground state.", "r²SCAN binds monovalent Cu in oxides too weakly against divalent Cu and the metal, by about 0.1 eV for each Cu atom in our test against measurement. So it makes Cu₂O unstable against CuO and Cu, though the real one is stable.", "r²SCAN+U can choose the wrong magnetic order, or give one to a crystal that really has none."], "values": {"band_gap_eV": 2.08, "gap_type": "indirect", "least_direct_gap_eV": 2.21, "sizes_of_the_largest_moments_within_atomic_spheres_μB": {"Fe": 4.03, "Cu": 1.07, "O": 0.47}}, "structure": {"cell": {"a": 12.734, "b": 2.912, "c": 5.837, "beta": 103.78}, "sites": [["Li", "2a", 0, 0, 0], ["Li", "4i", 0.3294, 0, 0.6669], ["Cu", "4i", 0.333, 0, 0.165], ["Fe", "2c", 0, 0, 0.5], ["O", "4i", 0.1642, 0, 0.5976], ["O", "4i", 0.1727, 0, 0.0703], ["O", "4i", 0.496, 0, 0.2571]], "relaxed_in": "r²SCAN+U (U = 2.5 eV on Fe)", "starting_structure": "a calculated one from the Materials Project"}, "ground_state": {"method": "r²SCAN+U", "program": "dft", "energy_above_hull_meV_per_atom": 26, "band_gap_eV": 0.84, "magnetic_order": "antiferromagnetic"}, "run_times": {"this_property": ["HSE06 single point with band energies (24 atoms, 48 k-points, bands at 7 k-points, spin-polarised): 90 s on 16 vCPUs (Intel Xeon)."]}}